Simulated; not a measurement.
{"formula": "CoSi", "space_group": "P2_13", "property": "pair of antisites", "of": {"defect": "Co and Si on each other's sites", "charge": 0}, "method": {"name": "r²SCAN supercell, relaxed in a fixed cell", "program": "dft", "known_error": "It wasn't checked against measurement; in seven tests a larger cell changed it by up to 0.34 eV, and may change it by more where the two atoms aren't neighbours or leave their sites."}, "notes": ["Two nearby atoms of unlike elements, from among Co and Si, were exchanged in a supercell of 72 atoms that repeats every 9.8 Å, and all atoms were relaxed in the fixed cell."], "caution": "The crystal's structure or ground state is in some doubt; see the notes after the results.", "values": {"energy_to_exchange_two_nearby_atoms_eV": 3.75}, "structure": {"cell": {"a": 4.383}, "sites": [["Co", "4a", 0.1043, 0.1043, 0.1043], ["Si", "4a", 0.4065, 0.4065, 0.4065]], "relaxed_in": "r²SCAN", "starting_structure": "a measured one from the Crystallography Open Database"}, "ground_state": {"method": "r²SCAN", "program": "dft", "energy_above_hull_meV_per_atom": 0, "magnetic_order": "none"}, "notes_on_the_results": {"notes": ["The cheapest pair is Co–Si (2.29 Å), whose exchange takes 3.75 eV.", "The mean distance to the atoms that were nearest to each site goes from 2.35 to 2.43 Å with Si on Co's site and from 2.35 to 2.44 Å with Co on Si's site.", "The exchanged atoms' moments: Co +1.3 μB, against +0.0 on its own site. Each is counted in a sphere whose size follows the atom's shortest bond, so part of a change can come from that. It has a moment of 2.14 μB.", "A learned potential (PET-OMat) gave DFT its first guesses, and found no other low minimum by pushing the atoms around this pair, leaving aside any in which it goes back. Also relaxed: Co–Si (2.31 Å), 0.03 eV higher; Co–Si (2.40 Å), 0.42 eV higher.", "The remaining notes are on the crystal's structure and ground state.", "Learned potentials relaxed some other structures of this formula and put them higher, and DFT didn't calculate them, so one may still be lower."]}, "run_times": {"this_property": ["The learned potential PET-OMat, relaxations of a supercell with an antisite pair (72 atoms, 3 defect positions): 41 s on 16 vCPUs (AMD EPYC).", "r²SCAN relaxation in a fixed cell, 7 runs (72 atoms, 3×3×3 k-mesh): from 6.4 min (4 steps) to 75 min (spin-polarised, 6 steps) on 16 vCPUs (AMD EPYC), summing to 3.1 h.", "r²SCAN single point, 4 runs: from 23 s (8 atoms, 1,944 k-points) to 14 min (72 atoms, 3×3×3 k-mesh, spin-polarised) on 16 vCPUs (AMD EPYC), summing to 31 min.", "r²SCAN single point (8 atoms, 243 k-points): 19 s on 4 vCPUs (AMD EPYC).", "r²SCAN single point, 2 runs (72 atoms, 6×6×6 k-mesh, spin-polarised): 99 min to 3.4 h each on 32 vCPUs (AMD EPYC).", "Together these used 219 vCPU-hours.", "Its runs, timed or not, include those on the perfect crystal."]}}